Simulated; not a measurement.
{"property": "capture of carriers at a defect's level", "host": "α-quartz SiO₂", "formula": "SiO2", "space_group": "P3_221", "defect": "Zr on a site of Si next to an interstitial Na", "symbol": "Zr_Si–Na_i", "level": "(+1/0)", "series": ["Capture at the levels of Zr_Si–Na_i in α-quartz SiO₂", "Capture at the (+1/0) level of Zr_Si in α-quartz SiO₂, alone and with a neighbouring defect", "Capture at the (+1/0) level of Na_i in α-quartz SiO₂, alone and with a neighbouring defect"], "method": "Every value is calculated by DFT, and not measured, in our plane-wave PAW DFT code. Each is under its method's name: the screened hybrid HSE06; DD-r²SCAN, which is r²SCAN with a share of 1/ε∞ = 0.417 of unscreened exact exchange; the middle-range hybrid HISS; or plain r²SCAN, whose gap is too narrow. The cell has 144 sites, on r²SCAN's lattice, with one mean-value k-point and smooth cutoffs centred on 510 eV (HSE06 and HISS) and 540 eV (DD-r²SCAN and r²SCAN). Each charge's start came from a search of many sites, shapes and spins in r²SCAN and HSE06, on an earlier build. HSE06 relaxed those starts. To find two states that a downhill path joins, one charge's structure is then given the other charge and relaxed. Each method relaxed both states at those spins, and followed each along the line through the minima, with closed shells kept unpolarised. Lower electronic states were searched for at both minima's structures, and not at the other points. The points take a looser SCF tolerance than the default, which moved a test's energy by under 0.2 meV. Where the carrier leaves its orbital on the defect, the difference of the two curves is extended as a straight line. Levels have Kumagai and Oba's correction (Phys. Rev. B 89, 195205), and count from that method's own band edges. The ions beyond the cell are added, as a second vibration that a point charge displaces, to the relaxation energies, Huang–Rhys factors, light, barriers and cross-sections. Cross-sections follow Alkauskas, Yan and Van de Walle (Phys. Rev. B 90, 075202), on each method's anharmonic curves. All take HSE06's electron–phonon coupling with the bands within 26 meV of the edge, uncorrected for the cell's charge, and a point charge's Sommerfeld factor at HSE06's harmonic mean mass. That analysis is by our own code. There is no spin–orbit coupling, dispersion term, vibrational entropy or narrowing of the gap by vibrations.", "lab_check": {"result": "This kind missed most of the marks that were set before it was compared with measurements. Only its levels passed. The figures are HSE06's, mostly for Si, Ge and GaN, and no gate oxide or silicon nitride was checked.", "levels": "Passed in HSE06 and DD-r²SCAN, and missed in the other two. 55 of 57 were found, and missed by 0.13 eV on average (10% of the gap), and by up to 0.67. DD-r²SCAN's missed by 0.13, HISS's by 0.18 and r²SCAN's by 0.28. Differences within a host missed by 0.14 eV, which is 90% of their mean size, though those over 0.2 eV had the right sign in 93% of pairs. The only three in oxides (Ga₂O₃ and ZnO) were all about 0.4 eV too shallow (34 to 71% of their depth). HSE06's gaps of GaN and AlN are 8% too narrow, and the other hybrids' 5 to 16% too wide. Oxides' gaps may be further off.", "relaxation_energies": "Missed. 20 were too large by 0.17 eV on average (53% of the measured mean), as an offset and not a factor, and the other hybrids' were larger still. In GaN about 0.07 eV of that comes from how the measured ones are defined. Changes within a host were good to 28%, and those over 0.1 eV had the right sign in 96% of pairs. Ten phonon energies were 37% too low, largely as they leave out the ions beyond the cell.", "light": "Missed. All 16 energies were too low, by 0.45 eV on average (17%; DD-r²SCAN's missed by 12% and HISS's by 11%) and by up to 1.3 in ZnO, though changes over 0.2 eV within a host all had the right sign. Ten widths in GaN were within 11% on average, but their order was unreliable.", "cross_sections": "Missed badly. 30 of 44 got a value. The 16 that release under three times their relaxation energy were off by a median factor of 10, and by up to 10⁵. The other 14 were off by a median factor of about 6,000, and by up to 10¹⁰ or more, nearly all too low, as were all 7 at attractive centres.", "barriers": "Missed. The cross-sections' own had a value for only 11, which missed by 0.02 eV on average, or as much as their size. Of the 16 classical barriers on the curves, 8 were under 0.1 eV, and the rest were 0.12 to 2.3 eV. So a high barrier or a small cross-section here doesn't show that the real capture is slow."}, "known_error": "A random sample, of 69 levels of 25 defects, was repeated in HSE06 in a cell about twice as large, at one k-point. In gaps over 2 eV the levels moved by 0.3% of the gap on average, the relaxation energies by 1.5% of their mean and the barriers by 5% of theirs. In narrower gaps those were 1.3%, 7% and 27%, the last mostly in a few cases. Cross-sections typically moved under twofold, but at worst by over 10⁵ (in Ge). By the later, fuller set of those repeats, about one in nine distances between the minima, and one in seven Huang–Rhys factors, moved by 10% or more. Searching 26 crossings in all coordinates changed their barriers by about 20% of their mean, and lowered 5 by over 0.1 eV. In a small cell, VASP's HSE06 repeated 172 sums of the two relaxation energies to 0.3% of their mean in the wider gaps, and to 0.5% in the narrower. In one more it ended in another electronic state, and was 55% higher. A barrier that rests on an extended curve is rough. Searching 61 defects again, with three times the random moves, found a lower state at 7 of their 183 stable charges (4%).", "definitions": "Q is the mass-weighted distance along the straight line from the higher charge's minimum (x = 0) to the lower's (x = 1). A charge's relaxation energy is its energy at the other's structure above its own minimum. Its phonon energy is from the cell's curvature along Q about that minimum, and its Huang–Rhys factor counts the phonons in its relaxation. A barrier on the curves is the least classical energy at which the two states meet, with the carrier at its band's edge. Tunnelling or a crossing off the line can make a real activation energy far lower, and a repulsive centre's field adds to it. Marcus's is (released − λ)²/4λ, for the mean relaxation energy λ, where the two are within twofold. A capture is inverted if it releases more than the final charge's relaxation energy. Light's energies are vertical ones, between the level and that band's edge. They're given where they lie in the gap and both charges keep the carrier on the defect, and don't show that it glows. A width is at half height, for a Gaussian. It takes one vibration along the line for all those in the cell, and so is narrower than they would give wherever soft and stiff ones both take part. A cross-section is for direct capture by many phonons alone, into one final structure, and is the coefficient over √(3kT/m), with the density-of-states mass. It leaves out capture through excited or hydrogen-like states, other vibrations, Auger capture and light, so a real one can be far larger. The carrier is taken to be in its band, though many oxides trap holes by themselves. A host's atom between the sites, with an empty site beside it, has sometimes just swung aside by about 1 Å, with its bonds whole. A small v is a vacancy.", "notes_with_values_in_HSE06_unless_they_name_another_method": ["Some of these results are doubtful; see the notes after them."], "band_gap_eV": {"HSE06": 7.82, "DD-r²SCAN": 10.58, "HISS": 8.97, "r²SCAN": 6.61}, "level_above_valence_band_eV": {"HSE06": 6.49, "DD-r²SCAN": 8.06, "HISS": 7.14, "r²SCAN": 5.59}, "distance_between_the_minima_u½Å": {"HSE06": 3.42, "DD-r²SCAN": 3.39, "HISS": 3.18, "r²SCAN": 3.65}, "longest_move_of_an_atom_Å": {"HSE06": 0.3, "DD-r²SCAN": 0.3, "HISS": 0.28, "r²SCAN": 0.31}, "part_of_each_relaxation_energy_from_ions_beyond_the_cell_eV": 0.33, "states": [{"charge": 1, "net_spin_μB": 0, "structure_in_HSE06": "One Zr lies 0.54 Å from a 4-fold site of Si, with 4 O at 1.91 to 1.97 Å. One Na lies between the sites, with 6 O at 2.19 to 2.57 Å and 1 Si at 2.81 Å. Those two atoms are 3.09 Å apart.", "relaxation_energy_eV": {"HSE06": 1.3, "DD-r²SCAN": 1.39, "HISS": 1.34, "r²SCAN": 1.28}, "phonon_energy_meV": {"HSE06": 26, "DD-r²SCAN": 28, "HISS": 29, "r²SCAN": 25}, "Huang_Rhys_factor": {"HSE06": 40.0, "DD-r²SCAN": 41.0, "HISS": 38.0, "r²SCAN": 41.0}}, {"charge": 0, "net_spin_μB": 1, "structure_in_HSE06": "One Zr lies 0.64 Å from a 4-fold site of Si, with 4 O at 1.96 to 2.08 Å. One Na lies between the sites, with 6 O at 2.13 to 2.53 Å. Those two atoms are 3.20 Å apart.", "relaxation_is_a_rough_one_from_an_extended_curve_in": "HSE06 and r²SCAN", "relaxation_energy_eV": {"HSE06": 1.24, "DD-r²SCAN": 1.39, "HISS": 1.33, "r²SCAN": 1.07}, "phonon_energy_meV": {"HSE06": 28, "DD-r²SCAN": 29, "HISS": 30, "r²SCAN": 26}, "Huang_Rhys_factor": {"HSE06": 35.0, "DD-r²SCAN": 39.0, "HISS": 36.0, "r²SCAN": 31.0}}], "electron_capture": {"reaction": "Zr_Si–Na_i(+1) + e⁻ → Zr_Si–Na_i(0)", "centre": "attractive", "energy_released_eV": {"HSE06": 1.33, "DD-r²SCAN": 2.52, "HISS": 1.84, "r²SCAN": 1.02}, "barrier_rests_on_an_extended_curve_in": "HSE06, DD-r²SCAN, HISS and r²SCAN", "barrier_on_the_curves_eV": {"HSE06": 0.0, "DD-r²SCAN": "0.2 to 0.3, by where the extension begins", "HISS": 0.05, "r²SCAN": 0.0}, "Marcus's_barrier_eV": {"HSE06": 0.0, "DD-r²SCAN": 0.23, "HISS": 0.05, "r²SCAN": 0.01}, "emitted_light_eV": {"DD-r²SCAN": 1.13, "HISS": 0.5}, "its_width_at_0_K_eV": {"DD-r²SCAN": 0.6}, "absorbed_light_that_frees_the_carrier_eV": {"HSE06": 2.63, "DD-r²SCAN": 3.91, "HISS": 3.18, "r²SCAN": 2.3}, "doubts_on_the_cross_section": "A value over 8.7e-14 cm² passes what s-wave scattering allows at 300 K, so it only shows that the capture is very fast.", "direct_multiphonon_cross_section_at_300_K_cm²": {"HSE06": 1.4e-12, "HISS": 3.6e-13, "r²SCAN": 1.8e-12}, "its_range_among_the_hybrids_in_decades": 0.6, "in_HSE06": {"coupling_eV_per_u½Å": 0.058, "coupling_taken_at": "Zr_Si–Na_i(0)", "Sommerfeld_factor_at_300_K": 25.0, "coefficient_at_300_K_cm³_per_s": 2.3e-05, "cross_section_cm²": {"150 K": 3e-12, "450 K": 8.6e-13}, "its_activation_energy_near_300_K_eV": -0.03}}, "hole_capture": {"reaction": "Zr_Si–Na_i(0) + h⁺ → Zr_Si–Na_i(+1)", "centre": "neutral", "energy_released_eV": {"HSE06": 6.49, "DD-r²SCAN": 8.06, "HISS": 7.14, "r²SCAN": 5.59}, "barrier_on_the_curves_eV": {"HSE06": "over 2.5", "DD-r²SCAN": "over 2.5", "HISS": "over 2.5", "r²SCAN": "over 2.5"}, "Marcus's_barrier_eV": {"HSE06": "over 2.5", "DD-r²SCAN": "over 2.5", "HISS": "over 2.5", "r²SCAN": "over 2.5"}, "emitted_light_eV": {"HSE06": 5.19, "DD-r²SCAN": 6.67, "HISS": 5.8, "r²SCAN": 4.3}, "its_width_at_0_K_eV": {"HSE06": 0.6, "DD-r²SCAN": 0.62, "HISS": 0.62, "r²SCAN": 0.59}, "absorbed_light_that_frees_the_carrier_eV": {"DD-r²SCAN": 9.45, "HISS": 8.47}, "no_cross_section": "No usable electron–phonon coupling was obtained."}, "agreement_between_methods": {"the_level_lies": {"in the gap's upper half": "HSE06, DD-r²SCAN, HISS and r²SCAN"}, "the_lower_barrier_on_the_curves_is": {"the electron's": "HSE06, HISS and r²SCAN"}, "the_electron's_capture_is": {"inverted": "HSE06, DD-r²SCAN and HISS", "not inverted": "r²SCAN"}, "the_hole's_capture_is": {"inverted": "HSE06, DD-r²SCAN, HISS and r²SCAN"}, "range_of_λ_among_the_hybrids_as_percent_of_its_mean": 9}, "atoms_in_HSE06": {"orbital_that_takes_the_carrier": "By Löwdin's projections at x = 0.5 and one k-point, which can make like atoms differ, it has 80% on Zr1 (mostly d), and 1% on the half of the atoms that is furthest from the defect.", "bonds_and_near_distances_that_change_most_Å_from_+1_to_0": ["O4–Na1 2.369 → 2.189", "O3–Zr1 1.961 → 2.073", "O4–Zr1 1.968 → 2.076", "O2–Zr1 1.907 → 1.971", "O3–Na1 2.190 → 2.128", "O5–Na1 2.574 → 2.521"], "columns": "atom | place at x = 0, in Å from the defect's middle | move to x = 1, in Å | moments at x = 0 and 1, in μB | Bader charges likewise", "nearest_atoms": ["Zr1 | -1.51 0.03 0.32 | -0.06 -0.01 0.13 | 0.00 0.73 | 2.71 2.22", "Na1 | 1.51 -0.03 -0.32 | -0.01 0.01 -0.09 | 0.00 0.01 | 0.88 0.88", "O1 | -2.52 1.39 1.20 | -0.11 0.16 -0.14 | 0.00 0.02 | -1.48 -1.55", "O2 | -2.50 -1.34 -0.55 | 0.04 -0.21 0.21 | 0.00 0.02 | -1.48 -1.54", "O3 | -0.35 0.86 -1.03 | 0.03 0.04 0.08 | 0.00 0.04 | -1.52 -1.59", "O4 | -0.01 -0.68 1.38 | 0.23 -0.02 -0.15 | 0.00 0.04 | -1.52 -1.59", "O5 | 1.83 -1.54 -2.38 | -0.03 -0.02 -0.01 | 0.00 0.00 | -1.68 -1.68"]}, "curves_in_HSE06": {"columns": "x | Q in u½Å | the cell's energy in eV above its own minimum, of Zr_Si–Na_i(+1) | of Zr_Si–Na_i(0). Brackets mark a point that the curve leaves out, as one charge's electrons are changing their state there or before it, and a dash one that wasn't obtained.", "points": ["-1.58 | -5.40 | 2.620 | –", "-1.18 | -4.03 | 1.414 | –", "-0.78 | -2.68 | 0.608 | –", "-0.38 | -1.30 | 0.142 | (1.229)", "0.00 | 0.00 | 0.000 | (0.846)", "0.25 | 0.86 | 0.060 | 0.536", "0.50 | 1.71 | 0.242 | 0.254", "0.75 | 2.57 | 0.545 | 0.066", "1.00 | 3.42 | 0.972 | 0.000", "1.37 | 4.68 | 1.827 | 0.151", "1.73 | 5.92 | 2.939 | 0.607", "2.10 | 7.18 | 4.361 | 1.404", "2.48 | 8.51 | 6.158 | 2.602"]}, "host_crystal": {"primitive_cell_Å": ["4.9192 0.0000 0.0000", "-2.4596 4.2602 0.0000", "0.0000 0.0000 5.4160"], "supercell_matrix": [[-2, 1, 0], [-2, -3, 0], [2, 1, 2]], "nearest_image_Å": 13, "means_over_directions_in_r²SCAN": {"optical_permittivity": 2.4, "static_permittivity": 4.5, "mean_longitudinal_optical_phonon_meV": 124}, "masses_of_one_band_and_valley_in_HSE06": {"electron": {"density_of_states": 0.49, "harmonic_mean": 0.49}, "hole": {"density_of_states": 4.2, "harmonic_mean": 3.0}}}, "notes_on_the_results": {"notes_with_values_in_HSE06_unless_they_name_another_method": ["Zr_Si–Na_i(0) is never the lowest charge (a negative U), by at least 0.16 eV: +1 and -1 are equal at 6.32 eV from the valence band's edge.", "When the lowest Zr_Si–Na_i(0) was given a hole, it relaxed to a state 0.14 eV above the lowest Zr_Si–Na_i(+1).", "A level that involves a strongly relaxed state can depend on the cell. "]}, "run_times": ["HSE06 relaxation and search for lower electronic states in our DFT code, 4 runs (145 atoms): 24 to 41 s each on one H100.", "HSE06 in our DFT code: both charges' relaxations, the points of both curves, and the searches for lower electronic states (145 atoms): 166 s on one H100.", "HSE06 relaxation of the perfect supercell, and band edges in the primitive cell, in our DFT code (144 atoms): 15 s on one H200.", "HSE06 electron–phonon couplings with the band edges in our DFT code (145 atoms): 111 s on one H100.", "DD-r²SCAN in our DFT code: both charges' relaxations, the points of both curves, and the searches for lower electronic states (145 atoms): 230 s on one H100.", "DD-r²SCAN relaxation of the perfect supercell, and band edges in the primitive cell, in our DFT code (144 atoms): 14 s on one H200.", "HISS in our DFT code: both charges' relaxations, the points of both curves, and the searches for lower electronic states (145 atoms): 231 s on one H100.", "HISS relaxation of the perfect supercell, and band edges in the primitive cell, in our DFT code (144 atoms): 24 s on one H200.", "r²SCAN in our DFT code: both charges' relaxations, the points of both curves, and the searches for lower electronic states (145 atoms): 522 s on 32 vCPUs (AMD EPYC 9755).", "r²SCAN relaxation of the perfect supercell, and band edges in the primitive cell, in our DFT code (144 atoms): 10 s on 32 vCPUs (AMD EPYC)."]}